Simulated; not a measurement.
{"reaction": "TaCl2(OiPr)3 → TaCl2(OiPr)2 + OiPr", "what": "Loss of OiPr from dichlorotriisopropoxotantalum as a radical, in the gas", "ligands": {"OiPr": "isopropoxo"}, "about": "Each species is calculated as one uncharged molecule in vacuum, in its lowest form found, whatever its form in a real solid, liquid or vapour. Molecules are chosen to fill series, and some have never been made.", "series": ["Loss of X from TaCl2X3 as a radical, in the gas", "Loss of OiPr from Ta(OiPr)ₙCl₅₋ₙ as a radical, in the gas"], "method": {"program": "The DFT code, in Gaussian basis sets, with all electrons and scalar relativity (X2C).", "structures": "Shapes, conformers and spins were searched with the learned potential OrbMol-v2. The lowest few of each spin were then relaxed in PBE0-D3(BJ), which also gave the harmonic vibrations. That used x2c-TZVPPall on C and H, and the energies' basis on other atoms.", "energies": "Single points on those structures, each with a search for lower electronic states, in x2c-TZVPPall (quadruple zeta from K on) with added diffuse functions, and with no counterpoise correction. Open shells are unrestricted, and so is a singlet where that lowers it. Each species has the spin that is lowest in ωB97M-V, which is the main method. ωB97M(2) is a double hybrid. Its second-order term can fail badly for a partly filled d shell, above all in the first row.", "CCSD(T)": "On restricted Hartree–Fock orbitals, in x2c-TZVPPall, plus MP2's change on going to x2c-QZVPPall with added diffuse functions. Hf to Hg instead have cc-pwCVTZ-PP and cc-pwCVQZ-PP, with core potentials. The valence is correlated, with any shells just under it, and the rest is frozen. It isn't extrapolated to a complete basis.", "thermal_terms": "An ideal gas at 1 bar, of rigid rotors with PBE0-D3(BJ)'s unscaled harmonic vibrations. The entropy of modes under about 100 cm⁻¹ is damped by Grimme's formula. Only one conformer counts, so entropies and free energies of floppy molecules are rough. All the methods share these terms, and the spin–orbit shift.", "charges_and_bond_orders": "Intrinsic charges and spin populations come from the DFT code's own form of intrinsic atomic orbitals, and bond orders are Wiberg–Mayer indices in similar orbitals.", "spin_orbit_coupling": "Its shift is that of self-consistent two-component PBE0, in a triple-zeta basis with spin–orbit core potentials on heavy atoms. A light degenerate radical has its first-order lowering instead, and a free F, Cl or Br atom has its hydride's shift plus that lowering (an atom's from the DFT code's built-in PBE atom)."}, "check_against_measurements": "This reaction counts as unchecked, as the check had too few cases like it. On 30 measured transition metals' bond enthalpies (nearly all to F, Cl or methyl, and none of them to Zr or Hf), ωB97M-V is off by a mean of 18 kJ/mol (4.8%), and passes the marks that were set beforehand.", "check_of_the_search": "Of 139 random reactions that were searched again, with 2.5 times the effort and other random starts, 0 of 263 species and 2 of 32 saddles came out over 4 kJ/mol lower. The largest fall in a barrier was 41 kJ/mol (13%). The reaction enthalpies moved by a mean of 0.1 kJ/mol (0.04%). That leaves out 1 whose repeat hadn't ended.", "products_less_reactants": {"enthalpy_at_298_K_kJ_per_mol": {"ωB97M-V": 423.2, "PBE0-D3(BJ)": 414.2, "r²SCAN-D4": 416.5, "ωB97M(2)": 440.6, "CCSD(T)": 447.2}, "agreement": "The 5 values agree on its sign. They span 33 kJ/mol, or 8% of ωB97M-V's.", "its_parts_kJ_per_mol": {"ωB97M-V electronic energy": 436.0, "spin–orbit shift": -1.8, "PBE0-D3(BJ) zero-point energy": -11.0, "heating to 298 K": 0.0}, "PBE0-D3(BJ)_entropy_at_298_K_J_per_mol_K": 204, "ωB97M-V_Gibbs_energy_at_1_bar_kJ_per_mol": {"298 K": 362, "500 K": 318, "700 K": 275}, "D3(BJ)_dispersion's_part_of_PBE0's_value_kJ_per_mol": 17.2}, "the_broken_bond_in_PBE0-D3(BJ)": {"ligand": "OiPr", "distances_Å": {"Ta–O": 1.849}, "bond_order": 1.08, "relaxed_force_constant_N_per_m": 434, "ligand's_intrinsic_charge_e": -0.25, "ligand's_Bader_charge_e": -0.53, "electronic_energy_to_part_the_unrelaxed_fragments_kJ_per_mol": 511, "their_relaxation_afterwards_kJ_per_mol": {"the rest": -77, "the ligand": -6}}, "ceilings_on_the_rate": {"method": "A rough ceiling, as no path was searched: the equilibrium constant, times the rate at which the two products would rejoin if every collision of hard spheres 5 Å across did so, and at most kT/h. A barrier to rejoining, a change of spin or the need to line up makes the real rate lower, perhaps by powers of ten. It's the forward rate alone, in the high-pressure limit, so a small molecule at a reactor's pressure can be far slower, and a surface far faster. The rates aren't checked against measurements, and an error of 10 kJ/mol changes one 8-fold at 300 °C. The methods share their entropies, whose error can be tenfold too, and isn't in the spread.", "200 °C": {"log10_of_the_rate_per_s": {"ωB97M-V": -26.1, "PBE0-D3(BJ)": -25.1, "r²SCAN-D4": -25.3, "ωB97M(2)": -28.0, "CCSD(T)": -28.7}, "spread_across_methods_in_powers_of_ten": 3.6, "in_ωB97M-V": {"set_by": "the products' parting", "ΔH_kJ_per_mol": 421, "log10_of_the_prefactor_of_exp(−ΔH/RT)_per_s": 20.5}}, "300 °C": {"log10_of_the_rate_per_s": {"ωB97M-V": -17.9, "PBE0-D3(BJ)": -17.1, "r²SCAN-D4": -17.3, "ωB97M(2)": -19.5, "CCSD(T)": -20.1}, "spread_across_methods_in_powers_of_ten": 3.0, "in_ωB97M-V": {"set_by": "the products' parting", "ΔH_kJ_per_mol": 420, "log10_of_the_prefactor_of_exp(−ΔH/RT)_per_s": 20.4}}, "400 °C": {"log10_of_the_rate_per_s": {"ωB97M-V": -12.1, "PBE0-D3(BJ)": -11.4, "r²SCAN-D4": -11.6, "ωB97M(2)": -13.5, "CCSD(T)": -14.0}, "spread_across_methods_in_powers_of_ten": 2.6, "in_ωB97M-V": {"set_by": "the products' parting", "ΔH_kJ_per_mol": 419, "log10_of_the_prefactor_of_exp(−ΔH/RT)_per_s": 20.4}}}, "species": [{"species": "TaCl2(OiPr)3", "name": "dichlorotriisopropoxotantalum", "formula": "C9H21Cl2O3Ta", "spin": "singlet", "starts_relaxed": {"by the learned potential": 60, "by DFT, until clearly higher": 3}, "in_PBE0-D3(BJ)": {"bonds_to_the_centre": [{"ligand": "Cl", "count": 1, "distances_Å": {"Ta–Cl": 2.426}, "bond_order": 0.68, "relaxed_force_constant_N_per_m": 142, "ligand's_intrinsic_charge_e": -0.48}, {"ligand": "Cl", "count": 1, "distances_Å": {"Ta–Cl": 2.353}, "bond_order": 0.8, "relaxed_force_constant_N_per_m": 204, "ligand's_intrinsic_charge_e": -0.41}, {"ligand": "OiPr", "count": 3, "distances_Å": {"Ta–O": 1.849}, "bond_order": 1.08, "relaxed_force_constant_N_per_m": 434, "ligand's_intrinsic_charge_e": -0.25}], "angles_degrees": {"Cl–Ta–Cl": [180], "Cl–Ta–O": [86, 94], "O–Ta–O": [119, 120]}, "centre's_charge_e": {"intrinsic": 1.66, "Bader": 2.89}, "dipole_moment_D": 1.78, "highest_filled_level_eV": -8.17, "orbital_gap_eV": 6.73, "zero_point_energy_kJ_per_mol": 780.6, "entropy_at_298_K_J_per_mol_K": 661, "strongest_harmonic_infrared_bands_[cm⁻¹,km/mol]": [[606, 172], [1047, 830], [1152, 732], [1193, 192], [3137, 128]], "atoms_Å": "Ta 0.000 0.000 0.000; Cl 0.411 -2.107 1.130; Cl -0.398 2.045 -1.093; C -2.946 -0.193 2.520; C -2.763 -0.923 1.208; C -4.033 -1.010 0.392; O -1.777 -0.257 0.441; H -3.290 0.828 2.344; H -3.684 -0.707 3.138; H -2.005 -0.157 3.071; H -2.371 -1.928 1.401; H -4.416 -0.012 0.175; H -3.850 -1.524 -0.552; H -4.796 -1.563 0.944; C 2.228 -1.672 -3.110; C 1.070 -1.997 -2.194; C -0.132 -2.552 -2.926; O 0.692 -0.819 -1.506; H 3.062 -1.258 -2.544; H 1.925 -0.942 -3.864; H 2.569 -2.575 -3.619; H 1.389 -2.710 -1.424; H -0.495 -1.833 -3.663; H 0.134 -3.475 -3.443; H -0.937 -2.773 -2.224; C 1.987 1.680 3.262; C 2.145 0.580 2.237; C 3.507 0.569 1.580; O 1.151 0.742 1.243; H 2.712 1.549 4.068; H 0.986 1.663 3.694; H 2.150 2.656 2.803; H 1.956 -0.395 2.701; H 4.286 0.418 2.329; H 3.572 -0.240 0.850; H 3.693 1.517 1.072"}}, {"species": "TaCl2(OiPr)2", "name": "dichlorodiisopropoxotantalum", "formula": "C6H14Cl2O2Ta", "spin": "doublet", "⟨S²⟩_in_ωB97M-V": 0.752, "starts_relaxed": {"by the learned potential": 32, "by DFT, until clearly higher": 4}, "in_PBE0-D3(BJ)": {"bonds_to_the_centre": [{"ligand": "Cl", "count": 2, "distances_Å": {"Ta–Cl": 2.324}, "bond_order": 0.89, "relaxed_force_constant_N_per_m": 222, "ligand's_intrinsic_charge_e": -0.41}, {"ligand": "OiPr", "count": 2, "distances_Å": {"Ta–O": 1.852}, "bond_order": 1.1, "relaxed_force_constant_N_per_m": 437, "ligand's_intrinsic_charge_e": -0.25}], "angles_degrees": {"Cl–Ta–Cl": [94], "Cl–Ta–O": [99, 100, 133], "O–Ta–O": [103]}, "centre's_charge_e": {"intrinsic": 1.32, "Bader": 2.37}, "centre's_intrinsic_spin_population": 0.94, "dipole_moment_D": 3.72, "highest_filled_level_eV": -4.96, "orbital_gap_eV": 3.51, "zero_point_energy_kJ_per_mol": 521.6, "entropy_at_298_K_J_per_mol_K": 566, "strongest_harmonic_infrared_bands_[cm⁻¹,km/mol]": [[574, 90], [1030, 345], [1156, 522], [1175, 114], [3136, 102]], "atoms_Å": "Ta 0.000 0.000 0.000; Cl -1.326 -1.385 -1.314; Cl -1.819 1.110 0.928; C 0.215 -2.668 2.321; C 1.494 -2.210 1.654; C 2.495 -1.632 2.630; O 1.206 -1.241 0.660; H 0.423 -3.451 3.051; H -0.486 -3.062 1.584; H -0.260 -1.833 2.843; H 1.949 -3.053 1.123; H 2.056 -0.786 3.163; H 2.788 -2.386 3.363; H 3.388 -1.289 2.109; C 0.900 3.827 -0.505; C 1.325 2.569 -1.229; C 0.617 2.388 -2.555; O 1.075 1.456 -0.386; H 1.419 3.916 0.450; H -0.175 3.808 -0.314; H 1.131 4.707 -1.108; H 2.408 2.589 -1.394; H -0.466 2.368 -2.408; H 0.854 3.214 -3.227; H 0.920 1.456 -3.034"}}, {"species": "OiPr", "name": "isopropoxyl radical", "formula": "C3H7O", "smiles": "CC(C)[O]", "spin": "doublet", "⟨S²⟩_in_ωB97M-V": 0.754}], "run_times": ["search over shapes, conformers and spins, with the learned potential OrbMol-v2, 3 runs (11 to 36 atoms): 14 to 972 s each on 4 vCPUs (AMD EPYC, Intel Xeon).", "PBE0-D3(BJ) relaxations and vibrations, in the DFT code, 2 runs (25 to 36 atoms): 1,262 to 1,868 s each on 16 vCPUs (AMD EPYC).", "single points in four functionals, with PBE0's charges and bond orders, in the DFT code, 2 runs (25 to 36 atoms): 256 to 302 s each on 16 vCPUs (AMD EPYC).", "PBE0-D3(BJ) relaxations and vibrations, in the DFT code (11 atoms): 35 s on 4 vCPUs (AMD EPYC).", "single points in four functionals, with PBE0's charges and bond orders, in the DFT code (11 atoms): 49 s on 4 vCPUs (AMD EPYC).", "PBE0 single points without and with spin–orbit coupling, in the DFT code (36 atoms): 36 s on 16 vCPUs (AMD EPYC).", "CCSD(T) in a triple-zeta basis, and MP2 in a quadruple-zeta one, in the DFT code (36 atoms): 149 s on one H100.", "PBE0 single points without and with spin–orbit coupling, in the DFT code (25 atoms): 227 s on 8 vCPUs (AMD EPYC).", "CCSD(T) in a triple-zeta basis, and MP2 in a quadruple-zeta one, in the DFT code (25 atoms): 144 s on one H200.", "PBE0 single points without and with spin–orbit coupling, in the DFT code (11 atoms): 33 s on 4 vCPUs (AMD EPYC).", "CCSD(T) in a triple-zeta basis, and MP2 in a quadruple-zeta one, in the DFT code (11 atoms): 95 s on 8 vCPUs (AMD EPYC).", "PBE0-D3(BJ) single points of the two unrelaxed fragments, in the DFT code (25 atoms): 31 s on 16 vCPUs (AMD EPYC)."]}